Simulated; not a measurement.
{"formula": "MgSc2VO6", "space_group": "P1", "property": "infrared spectrum", "method": {"name": "r²SCAN+U (U = 1 eV on V), from the harmonic vibrations at Γ and the Born charges, with those charges from Berry phases, and with the electronic permittivity in HSE06", "program": "dft", "known_error": "In our tests of r²SCAN on 200 measured infrared and Raman lines of 41 crystals, half of the frequencies were within 1.6% and nine in ten within 7%, soft ones worst, but no intensity was compared with a measurement; none of those tests was on a magnet."}, "notes": ["In our tests HSE06's electronic permittivity was 5% below the measured one in MnO, and 7 to 25% below PBEsol+U's in four oxides.", "By symmetry, the optical modes are 27A, seen in both Raman and infrared spectra.", "Only a few kinds of bond are examined in naming a mode's motion, so it may also stretch others.", "The lines are at their harmonic, transverse frequencies. Stability away from Γ wasn't calculated. Intensities are areas, averaged over directions and for a mole of the formula as it's written. A relative one has the largest as 100. Only the main shares of the kinetic energy are given.", "The remaining notes are on the crystal's structure and ground state.", "r²SCAN+U can choose the wrong magnetic order, or give one to a crystal that really has none.", "A U can give moments to a compound with one d electron that really has none, as it does the metal SrVO₃, and VO₂, whose ions really pair."], "caution": "Some of these results are doubtful; see the notes after them.", "values": {"infrared_active_lines": 27, "strongest_line_cm-1": 440, "its_intensity_km_per_mol": 1242, "total_intensity_km_per_mol": 11626, "highest_polar_longitudinal_frequency_cm-1": 811, "lines": [{"frequency_cm-1": 206, "symmetry": "A", "relative_intensity": 6, "raman_active": true, "kinetic_energy": "Sc 61%, V 22%"}, {"frequency_cm-1": 220, "symmetry": "A", "relative_intensity": 17, "raman_active": true, "kinetic_energy": "O 47%, Sc 33%, V 18%"}, {"frequency_cm-1": 248, "symmetry": "A", "relative_intensity": 13, "raman_active": true, "kinetic_energy": "Sc 58%, O 21%"}, {"frequency_cm-1": 268, "symmetry": "A", "relative_intensity": 87, "raman_active": true, "kinetic_energy": "O 57%, Sc 32%"}, {"frequency_cm-1": 279, "symmetry": "A", "relative_intensity": 48, "raman_active": true, "kinetic_energy": "O 53%, Sc 25%"}, {"frequency_cm-1": 288, "symmetry": "A", "relative_intensity": 19, "raman_active": true, "kinetic_energy": "Sc 45%, Mg 25%, O 22%"}, {"frequency_cm-1": 292, "symmetry": "A", "relative_intensity": 54, "raman_active": true, "kinetic_energy": "Sc 59%, O 23%"}, {"frequency_cm-1": 312, "symmetry": "A", "relative_intensity": 30, "raman_active": true, "kinetic_energy": "Sc 41%, O 27%, Mg 21%"}, {"frequency_cm-1": 316, "symmetry": "A", "relative_intensity": 33, "raman_active": true, "kinetic_energy": "O 60%, Mg 24%"}, {"frequency_cm-1": 331, "symmetry": "A", "relative_intensity": 55, "raman_active": true, "kinetic_energy": "O 45%, Mg 41%"}, {"frequency_cm-1": 352, "symmetry": "A", "relative_intensity": 45, "raman_active": true, "kinetic_energy": "O 57%, Mg 28%"}, {"frequency_cm-1": 358, "symmetry": "A", "relative_intensity": 32, "raman_active": true, "kinetic_energy": "O 69%"}, {"frequency_cm-1": 367, "symmetry": "A", "relative_intensity": 12, "raman_active": true, "kinetic_energy": "O 53%, Sc 20%, Mg 19%"}, {"frequency_cm-1": 383, "symmetry": "A", "relative_intensity": 29, "raman_active": true, "kinetic_energy": "O 88%"}, {"frequency_cm-1": 406, "symmetry": "A", "relative_intensity": 70, "raman_active": true, "kinetic_energy": "O 58%, V 19%, Sc 17%"}, {"frequency_cm-1": 421, "symmetry": "A", "relative_intensity": 90, "raman_active": true, "kinetic_energy": "O 66%"}, {"frequency_cm-1": 440, "symmetry": "A", "relative_intensity": 100, "raman_active": true, "kinetic_energy": "O 78%"}, {"frequency_cm-1": 451, "symmetry": "A", "relative_intensity": 32, "raman_active": true, "kinetic_energy": "O 65%, V 16%, Sc 15%"}, {"frequency_cm-1": 453, "symmetry": "A", "relative_intensity": 30, "raman_active": true, "kinetic_energy": "O 62%, V 15%"}, {"frequency_cm-1": 476, "symmetry": "A", "relative_intensity": 28, "raman_active": true, "kinetic_energy": "O 81%"}, {"frequency_cm-1": 499, "symmetry": "A", "relative_intensity": 34, "raman_active": true, "kinetic_energy": "O 87%", "motion": "stretches V–O"}, {"frequency_cm-1": 519, "symmetry": "A", "relative_intensity": 16, "raman_active": true, "kinetic_energy": "O 95%"}, {"frequency_cm-1": 537, "symmetry": "A", "relative_intensity": 37, "raman_active": true, "kinetic_energy": "O 83%", "motion": "stretches V–O"}, {"frequency_cm-1": 571, "symmetry": "A", "relative_intensity": 1, "raman_active": true, "kinetic_energy": "O 94%"}, {"frequency_cm-1": 585, "symmetry": "A", "relative_intensity": 3, "raman_active": true, "kinetic_energy": "O 94%"}, {"frequency_cm-1": 628, "symmetry": "A", "relative_intensity": 7, "raman_active": true, "kinetic_energy": "O 99%"}, {"frequency_cm-1": 692, "symmetry": "A", "relative_intensity": 8, "raman_active": true, "kinetic_energy": "O 97%", "motion": "stretches V–O"}]}, "structure": {"cell": {"a": 5.155, "b": 5.207, "c": 5.49, "alpha": 90.91, "beta": 117.41, "gamma": 119.74}, "sites": [["Mg", "1a", 0, 0, 0], ["Sc", "1a", 0.5709, 0.2808, 0.8585], ["Sc", "1a", 0.5779, 0.7922, 0.3577], ["V", "1a", 0.9871, 0.4905, 0.48], ["O", "1a", 0.0852, 0.2147, 0.6775], ["O", "1a", 0.0848, 0.3888, 0.1969], ["O", "1a", 0.472, 0.8614, 0.6815], ["O", "1a", 0.4968, 0.106, 0.1851], ["O", "1a", 0.8098, 0.6931, 0.1898], ["O", "1a", 0.8282, 0.5911, 0.6726]], "relaxed_in": "r²SCAN+U (U = 1 eV on V)", "starting_structure": "a calculated one from the Alexandria database"}, "ground_state": {"method": "r²SCAN+U", "program": "dft", "energy_above_hull_meV_per_atom": 49, "magnetic_order": "ferromagnetic"}, "notes_on_the_results": {"notes": ["The second strongest line, at 421 cm⁻¹, is 90% as strong as the strongest, so a small error could make them change places.", "The Born charges, as means over directions and each element's atoms, are 2.37 for Mg, 3.95 for Sc, 4.66 for V and −2.49 for O. A line's dipole needn't follow from the mean Born charges, since their principal values run from 2.73 to 4.64 for Sc and from −4.21 to −1.37 for O."]}, "run_times": {"this_property": ["r²SCAN+U finite-difference Γ-point phonons with their ground state (10 atoms, 6×6×6 k-mesh, spin-polarised): 4.8 min on 16 vCPUs (AMD EPYC).", "r²SCAN+U single point with Berry-phase polarisation, 61 runs (10 atoms, 7×7×7 k-mesh, spin-polarised): 14 to 74 s each on 16 vCPUs, summing to 36 min.", "HSE06 single point (10 atoms, 100 k-points, spin-polarised): 3.2 min on 16 vCPUs (AMD EPYC).", "HSE06 DFPT permittivity and Born charges with their ground state (10 atoms, 100 k-points, further k-points of its own for the field's response, spin-polarised): 5.5 min on 32 vCPUs (Intel Xeon).", "Together these used 15 vCPU-hours."]}}